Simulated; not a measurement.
{"material": "amorphous Si₈₄Na₁₆ oxide", "nominal_atomic_percent": {"Na": 5.8, "O": 63.77, "Si": 30.43}, "how_its_cells_were_made": "The learned potential PET-MAD-S 1.6 cooled 6 melts of about 102 atoms (starting temperature 4300 to 4500 K) at 94 to 98 K/ps, with its pressure corrected to DFT's, to 45% of their starting temperature, and then to 300 K in a few ps. VASP, in r²SCAN+rVV10 without spin, then relaxed each glass's atoms and volume at 0 K. Springs kept the hot anions from pairing. So fast a quench leaves more disorder than a real glass has, and the composition may really crystallise or unmix.", "cell": "Number 1 of 6. One cell's values scatter about the glass's.", "atoms_in_the_cell": {"Na": 6, "O": 65, "Si": 31}, "structure": {"method": "A learned potential's quench, last relaxed in r²SCAN+rVV10 by our DFT code.", "cubic_cell_side_angstrom": 11.313, "positions_angstrom": {"Na": [[2.4, 7.33, 4.31], [2.84, 5.18, 6.74], [3.43, 10.34, 7.32], [11.09, 9.96, 9.69], [4.47, 0.97, 2.44], [3.03, 10.41, 4.13]], "O": [[10.19, 3.3, 9.11], [9.19, 0.89, 2.31], [5.36, 10.74, 3.85], [7.82, 1.41, 7.73], [1.55, 11.12, 10.9], [3.92, 0.96, 11.02], [5.39, 1.29, 6.49], [0.09, 11.21, 1.86], [1.07, 2.11, 9.73], [9.96, 1.67, 6.4], [4.99, 6.42, 1.94], [10.12, 1.56, 11.17], [7.56, 8.14, 7.01], [3.89, 5.13, 0.04], [10.96, 2.94, 1.86], [7.55, 6.39, 9.55], [3.25, 3.33, 9.66], [3.82, 2.61, 4.63], [2.51, 7.19, 1.57], [10.13, 10.22, 4.0], [6.32, 1.85, 0.33], [8.99, 10.49, 7.12], [10.77, 5.24, 3.17], [1.12, 9.9, 8.0], [8.46, 3.11, 1.19], [6.21, 4.35, 1.1], [0.9, 9.1, 0.88], [10.33, 4.34, 6.71], [4.01, 3.93, 2.42], [4.23, 8.51, 3.14], [7.41, 3.79, 10.17], [7.49, 4.59, 7.7], [2.72, 10.85, 2.01], [6.84, 8.84, 2.52], [9.23, 9.62, 1.63], [3.46, 2.9, 7.22], [1.23, 3.49, 7.72], [8.93, 7.05, 2.22], [11.02, 8.65, 6.03], [2.87, 5.8, 8.97], [7.65, 8.05, 0.22], [5.64, 3.88, 6.0], [1.63, 3.55, 3.37], [5.68, 1.27, 9.12], [7.22, 5.99, 5.49], [5.93, 10.64, 10.94], [2.8, 0.9, 8.6], [3.7, 10.05, 9.68], [11.09, 7.79, 3.54], [3.17, 5.28, 4.62], [5.77, 8.32, 9.67], [1.46, 7.34, 7.53], [0.16, 5.58, 8.88], [8.78, 8.06, 4.75], [10.21, 0.7, 8.83], [6.12, 8.32, 4.9], [1.39, 7.41, 10.33], [2.32, 9.08, 5.73], [4.38, 8.63, 0.5], [5.31, 5.0, 9.13], [8.21, 3.52, 5.43], [10.61, 3.01, 4.42], [6.45, 10.48, 7.7], [8.24, 9.05, 9.23], [11.29, 6.68, 1.1]], "Si": [[9.76, 3.15, 5.75], [1.44, 10.62, 1.17], [8.15, 8.4, 1.7], [2.34, 2.53, 8.55], [5.5, 0.88, 10.66], [10.8, 1.93, 9.76], [10.48, 6.67, 2.51], [9.28, 0.74, 7.5], [5.68, 9.23, 3.62], [1.23, 7.57, 0.62], [1.44, 6.58, 8.94], [11.13, 4.19, 8.12], [7.42, 7.59, 5.49], [6.93, 4.95, 9.15], [7.81, 9.55, 7.73], [3.85, 4.79, 9.79], [0.05, 3.72, 3.2], [4.94, 9.4, 10.53], [2.87, 0.14, 10.04], [7.13, 4.51, 6.13], [4.56, 2.66, 6.1], [9.71, 2.09, 1.33], [9.98, 10.78, 2.48], [7.33, 7.92, 9.99], [6.32, 0.8, 7.72], [1.16, 8.85, 6.82], [4.74, 4.93, 1.4], [3.15, 3.93, 3.83], [7.12, 3.27, 0.35], [10.27, 8.71, 4.64], [4.04, 7.71, 1.76]]}}, "density": {"method": "The volume that VASP's r²SCAN+rVV10 gave after the learned potential's quench.", "known_error": "It was 4% from the measured density (root mean square) in 45 oxide glasses and dense films.", "g_per_cm3": 2.35}, "thermal_conductivity": {"method": "Calculated by the harmonic theory of Allen and Feldman, in r²SCAN+rVV10 without spin, by our plane-wave PAW DFT code. That relaxed the cell's atoms again at its volume, to 0.003 eV/Å, and found its force constants by perturbation theory, at 500 eV and Γ. They were interpolated to 4×4×4 wavevectors, with the long-ranged forces of the Born charges. A mode's diffusivity sums its couplings to the others by the heat flux, and we gave that sum's delta function a Gaussian's standard deviation of 1.4 meV, which is four spacings of the lower half of the modes. The modes have Bose–Einstein statistics, and the structure is frozen at every temperature. Anharmonicity, the long free paths of sound waves, any electrons' heat and a film's interfaces are left out.", "known_error": "It usually reads low, and it failed its check on films. For about 55 bulk oxide glasses at room temperature, it gave a median 0.8 of the measured value, and 0.65 to 1.1 for eight in ten. About a quarter of those were measured as diffusivities, which we multiplied by our own heat capacities. For 19 oxide and nitride films the median was 0.8 too, but that range was 0.5 to 1.6, and it predicted the changes between one laboratory's films no better than assuming none. In–Zn and In–Ga–Zn oxides read 0.45 to 0.75, and no oxide of Hf or Zr could be checked. Other temperatures are nearly unchecked, and the cold values can be much lower still, as Si₃N₄'s was at 100 K.", "at_300_k_w_per_m_k": 0.961, "along_x_y_and_z_at_300_k_w_per_m_k": [0.921, 0.864, 1.1], "by_temperature_w_per_m_k": {"100 K": 0.489, "150 K": 0.676, "200 K": 0.804, "250 K": 0.894, "300 K": 0.961, "400 K": 1.05, "500 K": 1.11, "600 K": 1.15}}, "dielectric_response": {"method": "Perturbation theory in r²SCAN+rVV10 by our DFT code, on a shifted 2×2×2 mesh, with the ions' part from the harmonic modes at Γ. One soft mode can dominate that part in a cell.", "known_error": "These weren't themselves checked against measurements. In 356 oxide cells both constants were a median 2% above those of a method in VASP, whose static constant erred by about 25% against measured oxides. That one was 1.6 to 1.8 times too high for five of nine films with much La or Zr, and only 0.4 to 0.6 of the four highest measured constants, those of Nb₂O₅, SrTa₂O₆, LaLuO₃ and a bismuth borate.", "electronic_dielectric_constant": 2.22, "static_dielectric_constant": 4.64, "mean_born_charges_e": {"Na": 1.07, "O": -1.63, "Si": 3.21}}, "run_times": ["r²SCAN+rVV10 relaxation, perturbation theory with a field and Allen–Feldman sums in our DFT code (102 atoms): 530 s on 16 vCPUs (AMD EPYC)."]}